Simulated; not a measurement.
{"formula": "BaAgAu2Zn", "space_group": "I-4m2", "property": "plasma frequency and Fermi velocity", "method": {"name": "r²SCAN", "program": "The DFT code and BoltzTraP2 26.3.1", "known_error": "In our tests on 28 metals, its plasma frequencies missed the measured ones by 13% in the median and were mostly too high, most of all in the magnets Fe and FeSn, at 1.7 and 2.6 times the measured."}, "notes": ["BoltzTraP2 interpolated the bands from 444 irreducible k-points. The sums over the Fermi surface are at 300 K, without spin–orbit coupling. The plasma frequency is Drude's, unscreened. All electrons are taken to have one mean free path λ, which isn't calculated. Correlations that make electrons heavier are left out."], "structure": {"cell": {"a": 4.475, "c": 11.85}, "sites": [["Ba", "2a", 0, 0, 0], ["Ag", "2c", 0, 0.5, 0.25], ["Au", "4e", 0, 0, 0.3825], ["Zn", "2d", 0, 0.5, 0.75]], "relaxed_in": "r²SCAN", "starting_structure": "a calculated one from the Alexandria database"}, "values": {"plasma_frequency_eV": 4.92, "rms_fermi_velocity_1e5_m_per_s": 6.76, "resistivity_times_mean_free_path_1e-16_ohm_m2": 15.6, "lowest_plasma_frequency_eV": 4.9, "highest_plasma_frequency_eV": 4.97, "resistivity_times_mean_free_path_along_best_axis_1e-16_ohm_m2": 15.3, "resistivity_times_mean_free_path_along_worst_axis_1e-16_ohm_m2": 15.7}, "ground_state": {"method": "r²SCAN", "program": "dft", "energy_above_hull_meV_per_atom": 69, "magnetic_order": "none"}, "notes_on_the_results": {"notes": ["The plasma frequency is 4.90 eV in the ab plane and 4.97 along c, with a root mean square of 4.92. On their own k-mesh, these sums have 0.48 states per eV and atom at the Fermi level.", "The resistivity times λ is 15.7 × 10⁻¹⁶ Ω m² in the ab plane and 15.3 along c, with a harmonic mean of 15.6."]}, "run_times": {"this_property": ["r²SCAN single point with band energies, 4 runs (5 atoms, 400 k-points): from 23 s (bands at 87 k-points) to 37 s (bands at 320 k-points) on 4 vCPUs (AMD EPYC), summing to 2.0 min.", "r²SCAN single point with band energies (5 atoms, 400 k-points, bands at 444 k-points): 13 s on 16 vCPUs (AMD EPYC).", "BoltzTraP2, band interpolation and Boltzmann transport, 3 runs (5 atoms, 4 bands): from 10 s (161 irreducible k-points) to 13 s (444 irreducible k-points) on 4 vCPUs (Intel Xeon), summing to 34 s.", "Together these used 14 vCPU-minutes."]}}